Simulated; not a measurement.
{"formula": "Ra4PoI5", "space_group": "Immm", "property": "optical response and colour of a metal", "method": {"name": "r²SCAN+rVV10", "program": "dft", "known_error": "In our tests on 21 metals, its reflectance near 633 nm missed the measured one by 4 percentage points in the median, but by 19 to 28 in copper, TiN and AuAl₂, and in an earlier test by 38 in VN."}, "notes": ["The spectrum is that of independent particles, without local fields or spin–orbit coupling. The free electrons' damping isn't calculated, but taken as 0.1 eV. The transitions between bands are smeared by 0.1 eV, and their lifetimes, which would smooth peaks and dips, are left out.", "A reflectance is a flat surface's at normal incidence, and the colour is that of its mirror reflection in daylight. They and ε are means over polarisations. The film is free-standing and has that mean ε, and the sunlight is AM1.5G. The sphere is far smaller than the wavelength, and a value for a range is a mean over photon energy.", "The lowest plasmon is taken as the first energy at which ε₁ rises through zero with an ε₂ under 2, or under 5 if that zero is sharp. The strongest peak of energy loss can lie far higher.", "The remaining notes are on the crystal's structure and ground state.", "Nearly all the compounds of Po and Ra from which the hull is built are copies of like elements' compounds, so a missing competing phase is likelier than usual."], "structure": {"cell": {"a": 5.404, "b": 9.319, "c": 20.389}, "sites": [["Ra", "4g", 0, 0.2492, 0], ["Ra", "4i", 0, 0, 0.3169], ["Po", "2c", 0.5, 0.5, 0], ["I", "2b", 0, 0.5, 0.5], ["I", "8l", 0, 0.2401, 0.1727]], "relaxed_in": "r²SCAN+rVV10", "starting_structure": "a guess, made by putting other elements into another crystal's structure, with its cell estimated from like compounds, by learned potentials and a fit to DFT's volumes"}, "values": {"unscreened_plasma_energy_of_free_electrons_eV": 1.75, "least_unscreened_plasma_energy_over_polarisations_eV": 0.71, "polarisation_of_plasmon_and_onset": "along a", "lowest_plasmon_eV": 0.99, "interband_onset_eV": 0.94, "width_of_clear_window_above_plasmon_eV": 0.0, "reflectance_percent": {"450 nm": 11, "550 nm": 9, "633 nm": 7, "650 nm": 7}, "permittivity_at_633_nm": {"ε1": 2.9, "ε2": 0.33}, "interband_ε2": {"0.5 eV": 0.88, "0.75 eV": 3.1, "1 eV": 6.1, "1.25 eV": 0.81, "1.5 eV": 0.5, "2 eV": 0.29, "3 eV": 0.15, "5 eV": 3.1}, "colour_CIELAB": {"L*": 35, "a*": -1, "b*": -8, "C*": 8}, "sunlight_absorbed_by_an_opaque_piece_percent": 83, "daylight_through_a_10_nm_film_percent": 95, "width_of_hyperbolic_range_eV": 0.51, "absorption_of_a_small_sphere_in_water_um2_per_um3": {"400 to 700 nm": 1.3, "700 to 1350 nm": 8.0}, "mean_interband_ε2_from_800_to_2500_nm": 2.4}, "ground_state": {"method": "r²SCAN+rVV10", "program": "dft", "energy_above_hull_meV_per_atom": 89, "magnetic_order": "none"}, "notes_on_the_results": {"notes": ["The free electrons' plasma energy is 1.75 eV (2.1 along a, 2.0 along b and 0.7 along c). The plasmon is given for light polarised along a, where the crystal conducts best. With the transitions between bands, the lowest plasmon lies at 0.99 eV, where that polarisation's ε₁ rises through zero and ε₂, with the free electrons' part, is 1.8. By axis, the lowest plasmons are: 0.99 eV along a, 0.91 eV along b and 1.34 eV (a zero at 0.21 eV is too damped) along c.", "Up to 8 eV, the mean ε₂ of the transitions between bands has local peaks of 6.3 at 1.0 eV and 5.9 at 6.3 eV. For light polarised along a, the ε₂ of the transitions between bands first reaches 1 at 0.94 eV. It is over 1 at the plasmon, so no clear window, in which it would stay under 1, opens there.", "Between 0.5 and 5 eV, a small sphere of it in water absorbs with its most prominent peak at 1.20 eV, where its cross-section for each volume is 40 μm² per μm³ and ε is −3.4 + 1.2i for the polarisation that absorbs most. The sphere's plasmon needs ε₁ near −3.5 and a small ε₂.", "From 0.3 eV, the lowest energy that is looked at, to 0.81 eV the crystal is hyperbolic: ε₁ is negative for one polarisation and positive for another, and in both larger in size than ε₂. The loss matters least at 0.60 eV, where ε is −8.3 + 2.6i along a, −6.1 + 2.6i along b and 11 + 3.2i along c. Its upper end is set by the positive ε₁, and just beyond it ε is 11 + 11i along c.", "The remaining notes are on the crystal's structure and ground state.", "The crystal's relaxation began in space group C2/m with 10 atoms in the primitive cell, and ended within 0.03 Å of the higher symmetry of space group Immm."]}, "run_times": {"this_property": ["r²SCAN+rVV10 single point with independent-particle optics (10 atoms, 135 k-points, 151 empty bands, k·p interpolation between the k-points): 2.3 h on 16 vCPUs (Intel Xeon)."]}}